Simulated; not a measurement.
{"formula": "MgAlGe", "space_group": "Pnma", "property": "orbital make-up of the electronic states", "method": {"name": "r²SCAN, with Löwdin's projections of the states", "program": "our DFT code", "known_error": "In our tests on 61 crystals, our DFT code and VASP agreed within 0.05 eV on a centre and 1 point on a share nine times in ten, but another choice of orbitals often changes a share by 10 to 60% of itself, and typically moves a centre by 0.1 eV, or by 0.3 for an early metal's d and 0.7 for a metal's p."}, "notes": ["Our DFT code projects the states on free atoms' orbitals, made orthogonal by Löwdin's method, and our own script averages over energy, so counts and shares are approximate.", "A shell's centre is the mean energy of the middle 80% of its filled states, over all its element's atoms, and its marks are the means around their 10% and 90% points. Its count includes its share of the bonds, so a formally empty shell has one too.", "Energies are from the Fermi level, and states are counted down to −17 eV. A shell may have gaps between its marks, so its centre is a mean and needn't be a level. Weight in a distant band can pull a mark far out, and the centre too.", "Densities of states are of both spins, and are converged to about 5%, except beside narrow peaks and in dips. Those at the Fermi level are averaged over about 0.1 eV, so beside a steep edge they take in its tail."], "caution": "Some of these results are doubtful; see the notes after them.", "values": {"filled_shells": {"Al 3p": {"electrons_per_atom": 2.2, "centre_eV": -5.0, "lower_mark_eV": -10.4, "upper_mark_eV": -1.0}, "Ge 4s": {"electrons_per_atom": 1.5, "centre_eV": -8.96, "lower_mark_eV": -11.4, "upper_mark_eV": -2.9}, "Ge 4p": {"electrons_per_atom": 3.5, "centre_eV": -3.8, "lower_mark_eV": -6.8, "upper_mark_eV": -1.4}}, "states_at_the_fermi_level_per_eV_per_atom": 0.24, "mean_states_per_eV_per_atom_in_ranges_from_the_fermi_level": {"−1.5 to 0 eV": 0.26, "−0.3 to 0 eV": 0.24, "0 to 0.3 eV": 0.28, "0 to 1.5 eV": 0.39}, "shares_at_the_fermi_level_percent": {"Al 3p": 28, "Ge 4p": 19, "Ge 4s": 9, "the rest": 43}, "states_at_the_fermi_level_per_eV_per_atom_of_its_element": {"Al 3p": 0.2, "Ge 4s": 0.068, "Ge 4p": 0.14}}, "structure": {"cell": {"a": 6.655, "b": 4.029, "c": 8.223}, "sites": [["Mg", "4c", 0.0435, 0.25, 0.1779], ["Al", "4c", 0.1357, 0.25, 0.5694], ["Ge", "4c", 0.251, 0.25, 0.8805]], "relaxed_in": "r²SCAN", "starting_structure": "a calculated one from the Alexandria database"}, "ground_state": {"method": "r²SCAN", "program": "our DFT code", "energy_above_hull_meV_per_atom": 110, "magnetic_order": "none"}, "notes_on_the_results": {"notes": ["Within 1.5 eV of the Fermi level the density of states, per eV and atom and averaged over about 0.1 eV, is highest (0.51) at +0.95 eV. Within 1.5 eV of the Fermi level it is lowest (0.24) at −0.10 eV.", "The rest of the states lies in shells that aren't named, such as most elements' outer s, or in no orbital, as between the atoms. At the Fermi level it is so large that the named shells are a poor description. Most metals' empty p shells aren't projected on, so their neighbours' counts and shares take in part of that weight."]}, "run_times": {"this_property": ["Our DFT code, r²SCAN single point with density of states (12 atoms, 270 k-points, 1,280-point k-mesh for the density of states): 22 s on 16 vCPUs (AMD EPYC)."]}}